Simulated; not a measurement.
{"formula": "AuAlBr3Cl", "space_group": "P1", "property": "spin–orbit splittings at the band edges", "method": {"name": "r²SCAN with spin–orbit coupling", "program": "dft", "known_error": "In our tests on 11 semiconductors with no atom heavier than tellurium, r²SCAN's split-off energies were typically 5% under the measured ones (in Carrier and Wei, arXiv:cond-mat/0403409), while its gaps are usually too narrow, and its spin splittings have had only one test against measurement (Sakano et al., arXiv:1205.3005)."}, "notes": ["The bands, and so the gap, were made self-consistent with spin–orbit coupling, with no atom moved.", "Coordinates of k are in the reciprocal axes of the conventional cell.", "The remaining notes are on the crystal's structure and ground state.", "In our tests on compounds of Rh, Ir, Pd, Pt or Au with oxygen or a halogen, the gap in r²SCAN+rVV10 was typically 30 to 50% narrower than HSE06's, which may itself be too wide.", "With spin–orbit coupling a gap in r²SCAN+rVV10 is usually too narrow, so it needn't be nearer the real one than the gap without."], "structure": {"cell": {"a": 5.487, "b": 6.066, "c": 6.724, "alpha": 65.56, "beta": 68.51, "gamma": 94.77}, "sites": [["Au", "1a", 0, 0, 0], ["Al", "1a", 0.1526, 0.6529, 0.6956], ["Br", "1a", 0.2815, 0.7121, 0.9763], ["Br", "1a", 0.7453, 0.3144, 0.9598], ["Br", "1a", 1.0418, 0.9945, 0.4763], ["Cl", "1a", 0.4629, 0.547, 0.4867]], "relaxed_in": "r²SCAN+rVV10", "starting_structure": "a calculated one from the Open Quantum Materials Database"}, "values": {"r²SCAN_gap_without_the_coupling_eV": 2.7, "r²SCAN_gap_with_the_coupling_eV": 2.6, "valence_top_at": "near k = (0.28, −0.26, 0.5)", "conduction_bottom_at": "Γ", "valence_spin_splitting_meV": 13, "conduction_spin_splitting_meV": 0, "conduction_spin_splitting_coefficient_α_eV_Å": 0.05}, "ground_state": {"method": "r²SCAN+rVV10", "program": "dft", "energy_above_hull_meV_per_atom": 70, "magnetic_order": "none"}, "notes_on_the_results": {"notes": ["Without the coupling, neither edge is a threefold level that lies clear of the other bands, so no split-off energy is given.", "Spins at the valence edge: the band's two branches lie 13 meV apart, with their spins roughly along [1 −1 0]. The edge is a valley away from the k-points at which time reversal makes them meet, so it has no linear coefficient. Of such points the band comes nearest to the edge at the zone-boundary point k = (0.5, 0.5, 0.5), 88 meV lower, near which its branches part by 2αk, with α of 0.19 eV Å roughly along [1 −1 −2], 0.07 roughly along [1 3 −2], and next to nothing at right angles to both.", "Spins at the conduction edge: the band's two branches lie within 1 meV of each other. Near Γ they part by 2αk, with a linear coefficient α of 0.05 eV Å roughly along [1 3 0], under 0.05 roughly along [1 1 −2], and next to nothing at right angles to both. The spins turn the opposite way to k as k goes round the point, in Dresselhaus's pattern. Their component along any one axis makes up at most 65% of their squared length, with each direction of k weighted by its splitting squared. Rashba's pattern makes up 3% of the spins' squared length, with the same weights."]}, "run_times": {"this_property": ["r²SCAN single point, 2 runs (6 atoms): 13 s (64 k-points) and 31 s (216 k-points) on 4 vCPUs (Intel Xeon).", "r²SCAN single point with band energies (6 atoms, 64 k-points, bands at 201 k-points): 14 s on 16 vCPUs (Intel Xeon).", "r²SCAN single point with band energies, 2 runs (6 atoms, 64 k-points): 18 s (bands at 17 k-points) and 22 s (bands at 42 k-points) on 4 vCPUs (Intel Xeon).", "r²SCAN+SOC single point with band energies (6 atoms, 64 k-points, with a search for the band edges over many further k-points): 40 s on 16 vCPUs (Intel Xeon).", "Together these used 20 vCPU-minutes."]}}